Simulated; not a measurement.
{"formula": "Sc7Si2Te2", "space_group": "Imm2", "property": "vacancy", "of": {"defect": "Si vacancy", "charge": 0}, "method": {"name": "r²SCAN supercell, relaxed in a fixed cell", "program": "dft", "known_error": "In 25 pure metals the vacancy's energy was 0.3 eV from the measured one on average and up to 1.1 eV off; no alloy or metallic compound was checked, and of magnetic compounds only two oxides, whose O vacancies were 0.3 and 0.9 eV too high."}, "notes": ["It is in an antiferromagnetic supercell of 66 atoms that repeats every 10.2 Å.", "In the compound the chemical potential of Si is at most its element's, and wherever it is lower, the vacancy costs less by as much.", "The values leave out spin–orbit coupling.", "The remaining notes are on the crystal's structure and ground state.", "r²SCAN can give a metal moments that are too large, or that the real one lacks, and can choose the wrong order."], "caution": "The crystal's structure or ground state is in some doubt; see the notes after the results.", "structure": {"cell": {"a": 4.006, "b": 13.854, "c": 8.791}, "sites": [["Sc", "2a", 0, 0, 0], ["Sc", "4d", 0, 0.1312, 0.4034], ["Sc", "4d", 0, 0.3162, 0.6147], ["Sc", "4d", 0, 0.3475, 0.2439], ["Si", "4d", 0, 0.2341, 0.9238], ["Te", "2a", 0, 0, 0.661], ["Te", "2b", 0, 0.5, 0.7607]], "relaxed_in": "r²SCAN", "starting_structure": "a calculated one from the Alexandria database"}, "values": {"formation_energy_with_its_atom_put_in_its_element_eV": 3.04, "the_same_with_no_atom_moved_eV": 3.38, "element_as": "Si (space group Fd-3m)", "change_of_net_moment_muB": 0.1}, "ground_state": {"method": "r²SCAN", "program": "dft", "energy_above_hull_meV_per_atom": 35, "magnetic_order": "antiferromagnetic", "kind_of_order_is_decided_in_this_method": false}, "notes_on_the_results": {"notes": ["Relaxing moves the nearest atoms: 8 Sc by between 0.33 Å inwards and 0.26 Å outwards. The only distance that shortens by 0.4 Å or more, to under 3.6 Å, is Sc–Sc, from 4.01 to 3.34 Å.", "The vacancy is set against the supercell relaxed without it, which lies 0.10 eV under the undistorted crystal. A learned potential (PET-OMat) gave DFT its first guess, and found no other low minimum by pushing the atoms around this vacancy. From the undistorted crystal, DFT reached the same energy.", "The remaining notes are on the crystal's structure and ground state.", "The magnetic order is undecided, since the lowest states are too close to rank with confidence."]}, "run_times": {"this_property": ["The learned potential PET-OMat, relaxations of a supercell with a vacancy (65 atoms, 1 defect position): 31 s on 16 vCPUs (Intel Xeon).", "r²SCAN relaxation in a fixed cell, 3 runs (12 k-points, spin-polarised): from 10 min (66 atoms, 5 steps) to 17 min (65 atoms, 6 steps) on 16 vCPUs (AMD EPYC), summing to 41 min.", "r²SCAN single point, 5 runs (spin-polarised): from 30 s (22 atoms, 36 k-points) to 37 min (66 atoms, 120 k-points) on 16 vCPUs (AMD EPYC), summing to 73 min.", "Together these used 31 vCPU-hours.", "Its runs, timed or not, include those on the perfect crystal, but not any shared ones behind its element's energy."]}}